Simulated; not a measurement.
{"formula": "Cr2GeC", "space_group": "R-3m", "property": "plasma frequency and Fermi velocity", "method": {"name": "r²SCAN", "program": "The DFT code and BoltzTraP2 26.3.1", "known_error": "In our tests on 28 metals, its plasma frequencies missed the measured ones by 13% in the median and were mostly too high, most of all in the magnets Fe and FeSn, at 1.7 and 2.6 times the measured."}, "notes": ["BoltzTraP2 interpolated the bands from 512 irreducible k-points. The sums over the Fermi surface are at 300 K, without spin–orbit coupling. The plasma frequency is Drude's, unscreened. All electrons are taken to have one mean free path λ, which isn't calculated. Correlations that make electrons heavier are left out.", "These are the figures of the magnetic order that is given, and can change much with that order.", "The remaining notes are on the crystal's structure and ground state.", "r²SCAN puts the magnetic metals Cr, Fe and Co too low in energy beside many of their compounds, so one that has been made can seem unstable, most of all where that element is among its competing phases.", "r²SCAN can give a metal moments that are too large, or that the real one lacks, and can choose the wrong order."], "caution": "The crystal's structure or ground state is in some doubt; see the notes after the results.", "values": {"plasma_frequency_eV": 3.23, "rms_fermi_velocity_1e5_m_per_s": 3.0, "resistivity_times_mean_free_path_1e-16_ohm_m2": 15.9, "lowest_plasma_frequency_eV": 1.1, "highest_plasma_frequency_eV": 3.88, "resistivity_times_mean_free_path_along_best_axis_1e-16_ohm_m2": 11.1, "resistivity_times_mean_free_path_along_worst_axis_1e-16_ohm_m2": 112}, "structure": {"cell": {"a": 3.016, "c": 18.379}, "sites": [["Cr", "6c", 0, 0, 0.2227], ["Ge", "3a", 0, 0, 0], ["C", "3b", 0, 0, 0.5]], "relaxed_in": "r²SCAN", "starting_structure": "a calculated one from the Alexandria database"}, "ground_state": {"method": "r²SCAN", "program": "dft", "energy_above_hull_meV_per_atom": 27, "magnetic_order": "antiferromagnetic"}, "notes_on_the_results": {"notes": ["The plasma frequency is 3.88 eV in the ab plane and 1.10 along c, with a root mean square of 3.23. On their own k-mesh, these sums have 0.54 states per eV and atom at the Fermi level.", "The resistivity times λ is 11.1 × 10⁻¹⁶ Ω m² in the ab plane and 112 along c, with a harmonic mean of 15.9.", "The remaining notes are on the crystal's structure and ground state.", "The crystal's relaxation began in space group C2/m with 4 atoms in the primitive cell, and ended within 0.03 Å of the higher symmetry of space group R-3m.", "The crystal lies 27 meV per atom above another structure of this formula, one from the Materials Project in space group P6_3/mmc.", "Against the structure on which the magnetic orders were first compared, the lowest one's relaxation strains the crystal by up to 1.2% and shifts atoms by up to 0.05 Å."]}, "run_times": {"this_property": ["r²SCAN single point with band energies, 5 runs (8 atoms, 1,024 k-points, spin-polarised): from 10 s (bands at 72 k-points) to 32 s (bands at 320 k-points) on 16 vCPUs, summing to 2.0 min.", "BoltzTraP2, band interpolation and Boltzmann transport, 3 runs (8 atoms, 10 bands): from 6 s (512 irreducible k-points) to 8 s (228 irreducible k-points) on 4 vCPUs (AMD EPYC), summing to 21 s.", "Together these used 33 vCPU-minutes."]}}